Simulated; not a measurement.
{"property": "core-level binding energies and their shifts (XPS)", "surface": "amorphous HfO₂ with 6.7 F per nm²", "species": "MeOH (methanol), adsorbed whole. Its O is bonded to 1 Hf of the surface. It donates 1 hydrogen bond. Within the slab 1 Hf–F bond opened.", "structure_from": "r²SCAN+rVV10 in our DFT code relaxed it, after a search with a learned potential. It's the lowest structure found in which the adsorbate stays whole, and its reactions, which may lead lower, weren't searched for. In that functional it lies at -1.52 eV from the clean slab and the free adsorbate.", "series": ["Core levels after adsorption of water and the alcohols, ROH, on amorphous HfO₂ with 6.7 F per nm², changing the group R", "Core levels after adsorption of MeOH on amorphous HfO₂, changing how the surface is ended"], "slab": "The slab was cut from a glass that the learned potential PET-MAD-S 1.6 quenched from the melt, and that r²SCAN+rVV10 relaxed to zero stress. Its lower part is held, and carries three split water molecules. That potential placed the water, and annealed the slab, and r²SCAN+rVV10 then chose among several forms. The top's F atoms took the places of the hydroxyls from four split water molecules. Here its cell has 56 O, 28 Hf, 8 F, 10 H and C in all, on 1.19 nm², which makes 0.84 of the added species per nm². This is one patch of 1.2 nm² of one glass, whose sites differ from each other and from other patches'. The clean face is metastable, as a rearranged form of a slab of 97 atoms lies about 0.3 eV lower in r²SCAN+rVV10.", "definition": "A binding energy is the energy that takes one electron out of that atom's core shell, with the other electrons relaxed and the nuclei held, as in the main line of an X-ray photoelectron spectrum (XPS). It counts from the clean face's vacuum level, with the substrate's own lines held where they are on the clean face, as spectra are aligned in practice. A measured spectrum counts from the sample's Fermi level, and so lies several eV lower, so it's the distances between the lines here, the substrate's included, that compare with one. A shift is this line less the other, so that a positive one is a higher binding energy. Its initial-state part is the change in the depth of the shell's Kohn–Sham level without a hole, and its final-state part is the rest, which is negative where the hole is better screened. Satellites, multiplets and vibrations are left out.", "method": "Plane-wave PAW DFT in VASP 6.6.1, in r²SCAN, HSE06 and PBEsol, all on that one structure, with a cutoff of 450 eV, real-space projectors, Gaussian smearing of 0.05 eV, the Γ point, and the Coulomb kernel cut off across the vacuum. The PAW files are O, Hf_sv_GW, F, H and C. Each energy is the difference of two self-consistent total energies, with and without the hole (ΔSCF). The hole is spherical and has no spin, and the rest of the core is frozen. The runs have no spin. The electron leaves the slab. Our own classical correction turns the thin slab, with a hole in every cell, into a thick solid with one hole. It treats the hole as a charge in a layered dielectric (after Komsa and Pasquarello, Phys. Rev. Lett. 110, 095505, 2013), whose permittivity is the slab's own answer to a field in r²SCAN. With a hole the bands' fillings are held, with few or no empty bands, so VASP's warnings of too few bands and of their order are expected. The energy is minimised until a step gains under 3 meV, or for at most 16 steps (twice, if those still gain over 30), in PBEsol from the ground state's orbitals, and then in each other functional from the last one's. That aims at the state which grows out of the ground state, though where the hole pulls an empty level down, electrons can drift into it. Charges are Bader's, from critic2, and count the hole's own. They're only a rough guide to a shift, since a hole makes its atom's basin swell, and the border between two atoms of one element moves easily. So a species' gain of Bader electrons overstates what the hole draws from the slab, most of all where its atom is bonded to the surface. A bond here is a distance within about 0.4 Å of the sum of two covalent radii.", "scale": "The calculation gives only differences, so each functional is made to match one measured line of each element, which no shift depends on: O 1s at 539.9 eV in H2O gas (as given by Ozaki et al., 2016); C 1s at 290.84 eV in CH4 gas (as given by Wang and Chong, 2025); Hf 4f7/2 at 14.2 eV from the Fermi level in hafnium (as given by the X-Ray Data Booklet), with HSE06 made to match r²SCAN on HfCl4 gas instead; F 1s at 694.31 eV in HF gas (as given by Beach, 1985). ", "known_errors": "Our lab check was on OH, water and small molecules on oxides, half of them on TiO₂. r²SCAN missed 14 measured shifts between two lines of one element in one sample by 0.30 eV on average, or 11% of their mean size (HSE06 by 0.31 eV and PBEsol by 0.29 eV), and by 1.1 at most, and had the right sign in 14 of the 14 of 0.2 eV or more. It missed 4 distances between lines of unlike elements by 0.34 eV on average, or 0.16% (HSE06 by 0.26 eV and PBEsol by 0.53 eV), and by 0.5 at most. That met our own marks. It had no case like this one, with such a species on this sort of substrate, so these values' errors may be larger. A transition metal's own line in a compound is less sure: r²SCAN missed 6 measured shifts of Ti, Cr, Fe and Co between gases by 0.45 eV on average, or 18% (HSE06 by 0.30 eV). The scale of Hf is set in a metallic crystal, and carries over to other materials less well. On such scales r²SCAN's binding energies of gases were off from measurements by -0.1 to +0.1 eV for Sn, -1.2 to -0.3 eV for Ti, -1.1 to -0.3 eV for Cr, +0.3 to +0.4 eV for Fe and +0.2 to +0.9 eV for Co (at most 0.3%), and no other element was tested. A distance between such a line and another element's has that error too, and shifts between like compounds should be surer. On the molecules by which we chose the PAW files, r²SCAN's shifts differed on average from those of all-electron PySCF, whose whole core relaxes, by 0.03 eV for O (2%; 8 molecules; 0.05 eV in the final-state part alone), 0.05 eV for C (1%; 10 molecules; 0.03 eV in the final-state part alone), 0.04 eV for Hf (2%; 3 molecules; 0.25 eV in the final-state part alone) and 0.03 eV for F (3%; 8 molecules; 0.01 eV in the final-state part alone). In tests on a few insulators and semiconductors, a line moved by 0.03 eV on average and 0.16 at most with the holes twice as far apart, at the same coverage (21 holes, in PBEsol); by 0.03 eV on average and 0.10 at most with a thicker slab (9 holes, in PBEsol); by 0.01 eV on average and 0.08 at most with a finer k-mesh (15 holes, in PBEsol); by 0.03 eV on average and 0.13 at most with a cutoff of 600 eV and exact projectors (9 holes, in r²SCAN). Between our thin slabs of one compound, the distance of the substrate's own lines from each other varies by up to about 0.4 eV (0.7 in SrTiO₃). No shift of a surface species from a free molecule was checked against measurements, and such a one also has the error of the face's vacuum level. The lines are for this coverage, and include the field of the species in the other cells. In three PBEsol tests outside metals, a quarter of the coverage moved a line by 0.14 to 0.37 eV, or 14 to 27% of the species' change to the vacuum level. A line also depends on its structure: bonds 0.02 Å shorter moved one molecule's Hf 4f by 0.22 eV.", "substrate": {"about": "Its own lines are of a hole on one atom near the clean slab's middle, which is only 7 Å under its outermost atoms, moved by their initial-state shifts to the mean of that element's atoms there.", "binding_energy_eV": {"Hf 4f7/2": {"r²SCAN": 21.88, "HSE06": 21.89, "PBEsol": 21.55}, "O 1s": {"r²SCAN": 535.63, "HSE06": 535.63, "PBEsol": 535.78}}, "standard_deviation_of_those_atoms'_levels_in_r²SCAN_eV": {"Hf": 0.26, "O": 0.31}, "electronic_permittivity_in_the_slab's_middle_in_r²SCAN": 4.3, "change_of_the_vacuum_level_from_the_clean_face's_in_r²SCAN_eV": -0.54}, "lines": [{"line": "O 1s", "atom": "O1", "which_is": "O in MeOH, bonded to H and C, and to Hf of the surface", "atoms_like_it_with_itself": 1, "bond_lengths_ang": {"H": [0.98], "C": [1.44], "surface Hf": [2.21]}, "hydrogen_bonds": ["donated to F, 1.64 Å from the H"], "height_over_the_clean_face's_outermost_heavy_atom_ang": -0.6, "binding_energy_eV": {"r²SCAN": 539.54, "HSE06": 539.56, "PBEsol": 539.53}, "shifts": [{"from": "the substrate's own line", "eV": {"r²SCAN": 3.91, "HSE06": 3.94, "PBEsol": 3.75}, "initial-state_part_in_r²SCAN_eV": 2.1, "final-state_part_in_r²SCAN_eV": 1.81}, {"from": "free MeOH's O bonded to H and C", "eV": {"r²SCAN": 0.44, "HSE06": 0.46, "PBEsol": 0.35}, "initial-state_part_in_r²SCAN_eV": 2.24, "final-state_part_in_r²SCAN_eV": -1.8}], "in_r²SCAN": {"bader_charge_without_and_with_the_hole_e": [-1.26, -0.75], "species'_gain_of_bader_electrons_with_the_hole": 0.17, "correction_for_the_hole's_images_already_included_eV": 2.82}}, {"line": "C 1s", "atom": "C2", "which_is": "C in MeOH, bonded to 3 H and O", "atoms_like_it_with_itself": 1, "bond_lengths_ang": {"H": [1.09, 1.09, 1.09], "O": [1.44]}, "height_over_the_clean_face's_outermost_heavy_atom_ang": 0.5, "binding_energy_eV": {"r²SCAN": 292.68, "HSE06": 292.73, "PBEsol": 292.57}, "shifts": [{"from": "free MeOH's C bonded to 3 H and O", "eV": {"r²SCAN": 0.17, "HSE06": 0.21, "PBEsol": 0.09}, "initial-state_part_in_r²SCAN_eV": 1.34, "final-state_part_in_r²SCAN_eV": -1.17}], "in_r²SCAN": {"bader_charge_without_and_with_the_hole_e": [0.43, -0.56], "species'_gain_of_bader_electrons_with_the_hole": 0.11, "correction_for_the_hole's_images_already_included_eV": 3.01}}, {"line": "Hf 4f7/2", "atom": "Hf3", "which_is": "surface Hf bonded to 3 O and 3 F, and to O of the species", "atoms_like_it_with_itself": 1, "bond_lengths_ang": {"O": [1.97, 2.04, 2.04], "F": [2.21, 2.22, 2.23], "species O": [2.21]}, "height_over_the_clean_face's_outermost_heavy_atom_ang": -2.7, "binding_energy_eV": {"r²SCAN": 22.57, "HSE06": 22.6, "PBEsol": 22.19}, "shifts": [{"from": "the substrate's own line", "eV": {"r²SCAN": 0.68, "HSE06": 0.71, "PBEsol": 0.63}, "initial-state_part_in_r²SCAN_eV": 0.45, "final-state_part_in_r²SCAN_eV": 0.23}], "in_r²SCAN": {"bader_charge_without_and_with_the_hole_e": [2.7, 2.87], "correction_for_the_hole's_images_already_included_eV": 2.43}}, {"line": "F 1s", "atom": "F4", "which_is": "surface F bonded to Hf", "atoms_like_it_with_itself": 1, "bond_lengths_ang": {"Hf": [1.99]}, "hydrogen_bonds": ["accepted from O, 1.64 Å from the H"], "height_over_the_clean_face's_outermost_heavy_atom_ang": -1.6, "binding_energy_eV": {"r²SCAN": 690.89, "HSE06": 690.84, "PBEsol": 690.88}, "in_r²SCAN": {"bader_charge_without_and_with_the_hole_e": [-0.75, 0.01], "correction_for_the_hole's_images_already_included_eV": 2.59}}], "agreement_of_the_functionals": {"shifts_whose_sign_they_agree_on": 3, "shifts_whose_sign_they_disagree_on": 0, "other_shifts_within_0.1_eV_of_zero_in_one_or_more": 1, "their_mean_span": "0.12 eV, or 10% of the shifts' mean size"}, "clean_face's_top_atoms'_binding_energies_in_r²SCAN_eV": ["F bonded to 2 Hf, 1.6 Å deep: 691.22", "Hf bonded to 5 O and F, 3.2 Å deep: 22.53", "O bonded to 3 Hf, 2.7 Å deep: 535.73", "F bonded to Hf, 0.0 Å deep: 690.53", "Hf bonded to 6 O and F, 3.5 Å deep: 22.35", "Hf bonded to 5 F and O, 1.8 Å deep: 23.44", "Hf bonded to 3 O and 4 F, 2.7 Å deep: 22.87", "Hf bonded to 4 O and 2 F, 3.4 Å deep: 22.77"], "structure": {"about": "In Å, with z along the outward normal. The atoms with lines are numbered, and the rest of the species and the slab's nearest atoms follow.", "cell_ang": [[11.045, 0.0, 0.0], [-0.301, 10.819, 0.0], [0.0, 0.0, 25.0]], "atoms": ["O1 0.00 0.00 0.00", "C2 0.05 0.89 1.13", "Hf3 -0.79 0.35 -2.03", "F4 1.88 -1.45 -0.93", "H 0.13 0.30 2.04", "H 0.89 1.58 1.04", "H -0.88 1.46 1.14", "H 0.80 -0.57 -0.06", "O -1.59 1.47 -3.44", "Hf 2.52 -1.12 -2.79", "O -0.90 -1.18 -3.38", "O 1.08 0.50 -2.82", "F -2.09 -1.30 -1.34", "F -0.15 2.36 -1.35", "F -2.51 1.40 -1.09", "F -1.11 3.99 0.63", "O 2.84 -3.46 -3.07", "O 4.52 -1.61 -2.64", "O -3.82 -0.11 -2.95", "Hf -3.46 2.02 -2.85", "Hf -2.83 -2.02 -3.20", "F 1.42 4.35 -1.02", "O 1.63 -1.70 -4.44", "Hf -0.21 -1.01 -5.31"]}, "run_times": ["the ground state of a slab in VASP, in PBEsol and then r²SCAN and then HSE06, with its answer to a field (103 atoms): 2,568 s on 16 vCPUs (AMD EPYC).", "a core hole of a slab in VASP, in PBEsol and then r²SCAN and then HSE06, 4 runs (103 atoms): 1,159 to 1,582 s each on 16 vCPUs (AMD EPYC)."]}